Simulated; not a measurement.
{"fragment": "Cl", "formula": "Cl", "covered_by": "AlCl*, 10 in the cell, or 9.9 a nm²", "face": "Rh(111)", "about": "Part of a network of reactions for the thermal atomic layer deposition of Rh on itself. The slab was cut from the crystal at rev-vdW-DF2's lattice (a = 3.811 Å), and is 6.6 Å thick, with its lowest 50% of atoms held. In rev-vdW-DF2's tests of this slab with Cl, CO and an adatom, a finer k-mesh than the energies' moved an energy of adsorption by up to 0.01 eV (0.6%), a wider cell (where the site was the same) by 0.04 eV (2.1%), and more held layers by 0.06 eV (3.0%), where the percentages are of those energies' mean size. The clean slab has no moment in rev-vdW-DF2, but r²SCAN+rVV10 has a magnetic state that is 3 meV an atom lower, which isn't used.", "method": "Plane-wave PAW DFT in our DFT code. rev-vdW-DF2 made the structures and vibrations, from starts that learned potentials proposed, and r²SCAN+rVV10, optB88-vdW and RPBE are single points on those structures. optB88-vdW is close kin to rev-vdW-DF2, so their agreement shows little. RPBE has no dispersion, so it binds large fragments too weakly, to the slab and to each other. A star marks what is adsorbed. Energies are electronic, with no zero-point energy unless they say so. PET-MAD ran with D3 dispersion. The slab is Rh64, with its lowest 32 atoms held, in a cell of 1.01 nm² by 25 Å, with a dipole correction. Its k-mesh is 2×2 shifted for structures and 3×3 shifted for energies, which are extrapolated from a Gaussian smearing of 0.2 eV. Each energy had a search for lower electronic states. rev-vdW-DF2's also tested for a magnet, and the other methods have spin only where it found one. In a bond or a structure the slab's atoms are marked (s) and the layer's (l), and z is from the slab's highest atom under the layer alone. Atoms count as bonded within 1.22 times the sum of their covalent radii plus 0.1 Å, and hollows of different stacking aren't told apart. Wavenumbers are with the slab held still, so by the reduced mass the stretch of a bond to one of its atoms is too low, by up to about half where that atom is much the lighter. The layer is held still too, so the stretch of a heavy atom's bond to one of its light atoms can be several times too low. The layer's copies are spectators, and whatever the equation names is added to them. Every structure has that same count, which stay whole on the slab but are arranged anew, and its energy is taken against the layer alone, as its own search arranged it, which needn't be the lowest way. What is added can squeeze the spectators into the rest of a small cell, which can cost more than on a wide face at this coverage. Only a metal atom that is added, bare or in a complex, may bond to spectators, and not if one of its ligands is their like. Any other bond to one counts as another species, and so as another step. Whether such a layer would form, or last at a process's temperature, isn't tested here.", "the_layer_alone_in_rev-vdW-DF2": {"copies_by_their_bonds": {"Al to 3 Rh": 9, "Al to 4 Rh": 1}, "contacts_of_bonding_length_between_copies": {"Al–Al": 13, "Al–Cl": 10}}, "known_errors": ["Against 9 binding energies of H, O and small molecules on Ru, Rh and Ir, derived from measurements, the mean absolute error was 0.33 eV (29% of the mean size) in rev-vdW-DF2, 0.49 (43%) in r²SCAN+rVV10, 0.33 (29%) in optB88-vdW and 0.29 (25%) in RPBE. In rev-vdW-DF2, all of them were too strong. RPBE's error is mostly that of NH₃ and two alkanes, which it binds too weakly or not at all. In rev-vdW-DF2, 7 differences between them of over 0.2 eV (0.61 on average) were 25% off, and 100% had the right sign. So rev-vdW-DF2 missed our pass mark (0.2 eV and 25%, with differences under 50% off and 85% right in sign). Trends between faces are barely tested. No measured case had a halogen, a precursor or a large ligand, or was on Mo or a compound.", "That check is of clean faces. Among spectators only two values were checked, water's binding among O on Ru and CO's barrier to burning among O on Rh (with 0.44 of a layer, against the measured 0.5), and the mean absolute error was 0.18 eV (20% of the mean size) in rev-vdW-DF2, 0.33 (37%) in r²SCAN+rVV10, 0.18 (21%) in optB88-vdW and 0.27 (30%) in RPBE. These are too few for a pass.", "A lower arrangement may exist. A fragment that is no step's reactant has seldom had such a start.", "Of 161 random states and tops on covered faces, a search twice as long from another seed found one lower by over 0.1 eV for 29 (18%), by 1.12 eV at most, and only a higher one for 25. It found one for 1 of the 2 that had none.", "In 14 random cases with no spin in the narrower cells, VASP's r²SCAN+rVV10 gave the saddles' heights over their two ends within 0.008 eV of this program's on average (1.0% of their mean size), and 0.04 eV at worst."], "search": "The learned potential PET-MAD relaxed 72 starts, and then 32 changes to the lowest. Some were set aside, as it bonded to a spectator (47 starts); a spectator broke up (12 starts); a spectator rose out of contact with the slab (3 starts); one of the slab's atoms left its site (1 start). Another learned potential relaxed the lowest again. DFT relaxed 1 of the proposed structures.", "reaction": "Cl(g) → Cl*", "its_energy_eV": {"covered": {"rev-vdW-DF2": -1.66, "r²SCAN+rVV10": -1.86, "optB88-vdW": -1.44, "RPBE": -0.76, "range": "1.10 eV, 77% of their mean size (0.42 eV without RPBE)", "signs": "agree"}, "clean": {"rev-vdW-DF2": -3.6, "r²SCAN+rVV10": -3.81, "optB88-vdW": -3.52, "RPBE": -2.95}}, "rise_from_the_clean_face_eV": {"rev-vdW-DF2": 1.95, "r²SCAN+rVV10": 1.95, "optB88-vdW": 2.08, "RPBE": 2.19, "range": "0.24 eV, 12% of their mean size (0.13 eV without RPBE)", "signs": "agree"}, "in_rev-vdW-DF2": {"bonded": "Cl to 3 Rh", "bonded_on_the_clean_face": "Cl to 3 Rh", "bonds_to_the_slab_Å": {"Cl1–Rh(s)": [2.41, 2.42, 2.42]}, "bader_charge_e": -0.37, "work_function_eV": {"the_layer_alone": 5.01, "with_it": 5.23}, "wavenumbers_cm-1": "166 168 241", "to_the_nearest_spectators_Å": ["Cl1–Cl(l) 3.28", "Cl1–Cl(l) 3.28", "Cl1–Cl(l) 3.28"], "structure_Å": "Cl1 0.00 0.00 1.52; Rh(s) 1.36 0.79 -0.33; Rh(s) 0.00 -1.57 -0.33; Rh(s) -1.35 0.78 -0.32; Cl(l) 0.00 2.79 3.25; Cl(l) 2.41 -1.39 3.25; Cl(l) -2.42 -1.39 3.25"}, "run_times": ["a search for a fragment's layers with the learned potential PET-MAD (96 atoms): 2,758 s on 16 vCPUs (AMD EPYC).", "anneals by molecular dynamics, and relaxations with a learned potential, and not DFT (84 atoms): 102 s on one shared H100.", "relaxations with a learned potential, and not DFT, 2 runs (84 to 85 atoms): 1 to 2 s each on one shared H100.", "rev-vdW-DF2 relaxation of a slab in our DFT code, 6 runs (84 to 85 atoms): 61 to 103 s each on 16 vCPUs (AMD EPYC, Intel Xeon).", "rev-vdW-DF2 single point on a slab in our DFT code, with a search for lower electronic states, 3 runs (84 to 85 atoms): 100 to 1,081 s each on 16 vCPUs (AMD EPYC, Intel Xeon).", "a search for a fragment's poses with the learned potential PET-MAD (65 atoms): 40 s on 16 vCPUs (AMD EPYC).", "a search for a fragment's poses among spectators with the learned potential PET-MAD (85 atoms): 752 s on 16 vCPUs (Intel Xeon).", "r²SCAN+rVV10 single point on a slab in our DFT code, with a search for lower electronic states, 2 runs (84 to 85 atoms): 128 to 149 s each on 16 vCPUs (AMD EPYC).", "optB88-vdW single point on a slab in our DFT code, with a search for lower electronic states, 2 runs (84 to 85 atoms): 63 to 96 s each on 16 vCPUs (AMD EPYC, Intel Xeon).", "RPBE single point on a slab in our DFT code, with a search for lower electronic states, 2 runs (84 to 85 atoms): 39 to 107 s each on 16 vCPUs (AMD EPYC, Intel Xeon).", "rev-vdW-DF2 force constants of an adsorbate by finite differences in our DFT code (85 atoms): 100 s on 16 vCPUs (AMD EPYC)."]}